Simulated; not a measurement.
{"title": "Ga(CH₃)₃(g) → Ga(CH₃)₂* + CH₃*, at a threefold atom at the trench's edge and the dimer atom that it bears (bare Ga and bare As) on GaAs(001)-β2(2×4)", "sort": "dissociative adsorption", "process": "epitaxy on GaAs from the vapour, or its doping, pretreatment or contamination", "equation": "Ga(CH₃)₃(g) → Ga(CH₃)₂* + CH₃*", "surface": "GaAs(001)-β2(2×4): two As dimers on top and one in a trench. It is clean. The site is a threefold atom at the trench's edge and the dimer atom that it bears (Ga and As), which are bare. In the equation, * marks a group on the surface.", "molecules": ["trimethylgallium"], "series": [{"series": "dissociative adsorption, as the reaction changes (crystal: GaAs; face: (001)-β2(2×4); cover of the other sites: none; at a threefold atom at the trench's edge and the dimer atom that it bears (bare Ga and bare As))", "what_changes": "the reaction", "here": "Ga(CH₃)₃(g) → Ga(CH₃)₂* + CH₃*"}, {"series": "dissociative adsorption, as the site changes (reaction: Ga(CH₃)₃(g) → Ga(CH₃)₂* + CH₃*; crystal: GaAs; face: (001)-β2(2×4); cover of the other sites: none)", "what_changes": "the site", "here": "at a threefold atom at the trench's edge and the dimer atom that it bears (bare Ga and bare As)"}, {"series": "dissociative adsorption, as the crystal changes (reaction: Ga(CH₃)₃(g) → Ga(CH₃)₂* + CH₃*; face: (001)-β2(2×4); cover of the other sites: none; site: a threefold atom at the trench's edge and the dimer atom that it bears)", "what_changes": "the crystal", "here": "GaAs, at a threefold atom at the trench's edge and the dimer atom that it bears (bare Ga and bare As)"}], "method": {"slab": "The slab has 7 atomic layers, and was built at the bulk's r²SCAN+rVV10 lattice constants. Its lowest two layers are held, as is the underside's ending of H on three dangling bonds in four. The top's reconstruction and cover were chosen, and weren't tested against others. For this record DFT relaxed all but the 56 held atoms of the slab's 124 (Ga₄₄As₅₆H₂₄), in a periodic cell of 15.97 by 15.97 Å at 90° (2.55 nm²) that is 27.5 Å high.", "dft": "Plane-wave PAW DFT in our DFT code, with a cutoff of 510 eV (around which the plane waves fade out), the single k-point (0.25, 0.25), Gaussian smearing of 0.02 eV and a dipole correction. Each gas is one molecule in a box, at the same cutoff. Structures were converged on r²SCAN+rVV10's own forces, to 0.03 eV/Å unless a doubt says otherwise, by our optimiser, in which a learned potential only chooses the next point. Each energy is then a single point with a search for lower electronic states, magnetic ones included. The values in HSE06-D3(BJ), rev-vdW-DF2, RPBE and ωB97M-V are such single points on r²SCAN+rVV10's structures, and not those methods' own minima or saddles. RPBE has no dispersion term, so can put a state that dispersion binds, as it does a large adsorbed molecule, far too high.", "search": "Paths were searched with the potential PET-MAD (PET-MAD-S 1.6, learned from r²SCAN without spin), with D3(BJ) added. From 2 choices of reacting atoms it relaxed 80 poses with the bonds half made, tried to climb from 16 of them to saddles, and drove the bonds from 10 other starts, and found 6 paths, repeats included. The choices were of these sorts: Ga(CH₃)₂ goes to the Ga atom and CH₃ to the As atom; Ga(CH₃)₂ goes to the As atom and CH₃ to the Ga atom. One of the lowest paths was then tried in DFT. A lower path, or another reaction altogether, may exist. Any barrier between the gas and the path's start wasn't searched for in DFT.", "zero_point_terms": "They are harmonic, from the vibrations of 19 atoms at and around the reacting bonds, with all the others held. Each is for r²SCAN+rVV10's own states, and needn't suit a method whose value is between others."}, "known_errors": ["This sort of step missed our check against measurements. Against 3 measured activation energies of hydrides' and HCl's sticking on Si(001) and Ge(001), with zero-point terms added and the lowest of our mechanisms for each, r²SCAN+rVV10 was off by 0.33 eV on average (98% of their mean size), and too low in each. On the same structures the error was 0.26 eV (77%) in HSE06-D3(BJ), 0.21 eV (62%) in rev-vdW-DF2, 0.19 eV (57%) in RPBE. An apparent activation energy of sticking is only a rough measure of the saddle's energy from the gas.", "In 94 random steps of this kind, a second search with two to four times the tries found a path more than 0.1 eV lower, or one with no barrier, in 6, where barriers averaged 1.0 eV. Six slower ones hadn't ended, and neither search can find a mechanism that wasn't among its routes.", "On our structures, mostly of non-metals, VASP's single points repeated 133 of r²SCAN+rVV10's barriers to 0.008 eV on average (1% of their mean size), and 159 reaction energies to 0.012 eV (1%). A finer k-mesh moved such values by under 0.01 eV on average (under 1%), and by 0.17 eV at most.", "Energies are electronic ones, extrapolated to no smearing, with no zero-point, thermal or entropy terms and no spin–orbit coupling. They hold for this slab and coverage, and the slab's size wasn't varied for this case."], "reacting_bonds": {"site_and_mechanism": "Ga(CH₃)₂ goes to the As atom and CH₃ to the Ga atom", "bonds_to_form": ["Ga125–As4", "C126–Ga14"], "bonds_to_break": ["Ga125–C126"]}, "outcome": "No barrier was found along this path. DFT followed it downhill to the reacted state. It starts 0.26 eV below the reactants apart, with the gas's nearest atom 3.4 Å from one of the surface's. The gas can also stay whole, as the adsorbed complex, and the barrier from that is unknown.", "values": [{"quantity": "barrier from the path's start to its end", "definition": "No saddle was found, in r²SCAN+rVV10. The other methods didn't test that.", "eV": {"r²SCAN+rVV10": 0.0}}, {"quantity": "adsorption energy", "definition": "The energy of the adsorbed complex less that of the reactants apart. It's negative where the gas binds, before it reacts. Only places near the reacting sites were searched.", "eV": {"r²SCAN+rVV10": -0.64, "HSE06-D3(BJ)": -0.79, "rev-vdW-DF2": -0.54, "RPBE": 0.2, "ωB97M-V": -0.66}, "agreement": "The slab's 4 methods with dispersion agree on the sign, and span 0.25 eV, or 39% of r²SCAN+rVV10's value. RPBE, without dispersion, has the opposite sign to r²SCAN+rVV10.", "zero_point_term_to_add_eV": {"r²SCAN+rVV10": 0.04}}, {"quantity": "reaction energy", "definition": "The energy of the path's end less that of the reactants apart. It's negative where the step releases energy. The product is the minimum in which this path ends, and may not be the lowest.", "eV": {"r²SCAN+rVV10": -1.53, "HSE06-D3(BJ)": -1.73, "rev-vdW-DF2": -1.24, "RPBE": -0.39, "ωB97M-V": -1.56}, "agreement": "The slab's 4 methods with dispersion agree on the sign, and span 0.49 eV, or 32% of r²SCAN+rVV10's value. RPBE, without dispersion, has the same sign as r²SCAN+rVV10.", "zero_point_term_to_add_eV": {"r²SCAN+rVV10": 0.07}}], "states": {"about": "All of these are r²SCAN+rVV10's, unless a key names another method. An atom's number is its place in the cell, and a bonded neighbour is any atom within about 1.3 times the sum of the covalent radii, which at a saddle can be a mere contact. Energies count from the surface before the step, with any arriving gas far away. Bader's charges are left out where their basins were doubtful, and on a slab with covalent bonds between like atoms, where their signs can mislead. Löwdin's are on another scale, and are too positive by the electrons that their orbitals miss, as their mean shows. A slab's gap and edges are those of the whole thin slab at its k-points, surface states and underside included, so they aren't the material's own. Those points omit Γ, so they can overstate even the slab's gap, and serve only to compare states. Where a molecule has no bound empty level, its LUMO is a state of its box. The dipole is the whole cell's, and is positive where its positive end is on top.", "in_order": [{"state": "the surface before the step", "is": "a minimum", "bonded_neighbours_Å": {"As4": "Ga14 2.39, Ga13 2.52, As6 2.51", "Ga14": "As4 2.39, As31 2.41, As27 2.46"}, "loewdin_charges_e": {"As4": -0.03, "Ga14": 0.23, "mean of all atoms": 0.03}, "gap_eV": {"r²SCAN+rVV10": 1.57, "HSE06-D3(BJ)": 2.01}, "band_edges_from_the_vacuum_eV": {"r²SCAN+rVV10": {"highest_filled": -5.35, "lowest_empty": -3.77}, "HSE06-D3(BJ)": {"highest_filled": -5.56, "lowest_empty": -3.55}}, "dipole_e_Å": -0.84}, {"state": "the arriving gas", "is": "a molecule of GaC₃H₉", "lengths_Å": {"Ga125–C126": 1.96}, "bonded_neighbours_Å": {"Ga125": "C130 1.96, C126 1.96, C134 1.96", "C126": "H128 1.09, H129 1.09, H127 1.09, Ga125 1.96"}, "loewdin_charges_e": {"Ga125": 0.96, "C126": -0.8, "mean of all atoms": 0.03}, "homo_lumo_gap_eV": {"r²SCAN+rVV10": 5.45, "HSE06-D3(BJ)": 6.18}}, {"state": "the adsorbed complex", "is": "a minimum off the path, the lowest that was found with the gas whole, which may lie at another site", "energy_eV": -0.64, "lengths_Å": {"Ga125–C126": 1.98, "Ga125–As4": 2.73, "H129–Ga10": 3.0}, "bonded_neighbours_Å": {"As4": "Ga14 2.39, Ga13 2.51, Ga125 2.73, As6 2.50", "Ga10": "As22 2.43, As1 2.52, As2 2.53, As26 2.55", "Ga125": "C130 1.97, C134 1.98, C126 1.98, As4 2.73", "C126": "H128 1.09, H127 1.09, H129 1.10, Ga125 1.98", "H129": "C126 1.10"}, "loewdin_charges_e": {"As4": 0.04, "Ga10": 0.05, "Ga125": 0.73, "C126": -0.76, "H129": 0.15, "mean of all atoms": 0.03}, "gap_eV": {"r²SCAN+rVV10": 1.57, "HSE06-D3(BJ)": 2.01}, "dipole_e_Å": -1.03}, {"state": "the path's start", "is": "no minimum, but the point from which DFT's free relaxation began, as the potential's search placed it", "energy_eV": -0.26, "lengths_Å": {"Ga125–As4": 4.14, "C126–Ga14": 3.97, "Ga125–C126": 1.97}}, {"state": "the path's end", "is": "a minimum", "energy_eV": -1.53, "lengths_Å": {"Ga125–As4": 2.49, "C126–Ga14": 1.96, "Ga125–C126": 5.53}, "bonded_neighbours_Å": {"As4": "Ga13 2.48, Ga125 2.49, Ga14 2.53, As6 2.49", "Ga14": "C126 1.96, As31 2.47, As27 2.52, As4 2.53", "Ga125": "C134 1.95, C130 1.95, As4 2.49, As3 2.94", "C126": "H127 1.09, H129 1.09, H128 1.09, Ga14 1.96"}, "loewdin_charges_e": {"As4": -0.04, "Ga14": 0.33, "Ga125": 0.66, "C126": -0.73, "mean of all atoms": 0.03}, "gap_eV": {"r²SCAN+rVV10": 1.55, "HSE06-D3(BJ)": 1.99}, "dipole_e_Å": -0.37, "other_bonds_since_the_reactants": "As3–Ga125 formed"}]}, "structures": {"about": "Positions in Å of the reacting groups and the atoms that hold them, with the vacuum along +z. The slab is periodic in its plane, so two bonded atoms may be printed a cell apart. The minima and saddles are r²SCAN+rVV10's.", "the path's start": "As3 4.13 6.73 15.60; As4 8.04 6.72 15.63; As6 8.03 9.23 15.63; Ga13 6.09 6.19 14.11; Ga14 9.50 6.13 13.83; As27 10.09 3.98 12.78; As31 10.15 7.99 12.44; Ga125 10.80 6.00 18.63; C126 11.88 6.29 17.01; H127 12.93 6.36 17.31; H128 11.81 5.47 16.29; H129 11.63 7.23 16.51; C130 10.14 4.21 19.08; H131 10.90 3.71 19.69; H132 9.23 4.25 19.68; H133 9.96 3.58 18.21; C134 10.54 7.49 19.86; H135 9.66 8.08 19.55; H136 10.36 7.15 20.88; H137 11.39 8.17 19.86", "the path's end": "As3 4.17 6.78 15.55; As4 8.00 6.81 15.38; As6 8.01 9.29 15.59; Ga13 6.06 6.22 13.94; Ga14 10.11 6.10 14.17; As27 10.06 4.00 12.79; As31 10.13 7.91 12.49; Ga125 6.49 6.18 17.25; C126 11.69 6.11 15.35; H127 11.59 5.32 16.10; H128 12.59 5.92 14.76; H129 11.78 7.07 15.85; C130 6.25 4.25 17.35; H131 7.08 3.80 17.90; H132 5.32 4.00 17.85; H133 6.24 3.81 16.35; C134 6.21 7.61 18.55; H135 5.92 8.54 18.06; H136 5.44 7.32 19.26; H137 7.14 7.79 19.09"}, "run_times": ["relaxations with the learned potential PET-MAD and D3(BJ) (124 atoms): 31 s on 8 vCPUs (AMD EPYC).", "search for the step's paths with the learned potential PET-MAD and D3(BJ) (137 atoms): 1,682 s on 16 vCPUs (AMD EPYC).", "r²SCAN+rVV10 relaxation in our DFT code, with the learned potential PET-MAD choosing the steps, 4 runs (124 to 137 atoms): 123 to 2,921 s each on 16 vCPUs (AMD EPYC, Intel Xeon).", "r²SCAN+rVV10 single point in our DFT code, with a search for lower electronic states, 6 runs (124 to 137 atoms): 221 to 716 s each on 16 vCPUs (AMD EPYC, Intel Xeon).", "r²SCAN+rVV10 relaxation of a molecule in our DFT code, with the learned potential PET-MAD choosing the steps (13 atoms): 19 s on 8 vCPUs (AMD EPYC).", "r²SCAN+rVV10 single point of a molecule in our DFT code, with a search for lower electronic states (13 atoms): 30 s on 8 vCPUs (AMD EPYC).", "r²SCAN+rVV10 search for saddles and their ends in our DFT code, with the learned potential PET-MAD choosing the steps (137 atoms): 797 s on 16 vCPUs (AMD EPYC).", "rev-vdW-DF2 single point of a molecule in our DFT code, with a search for lower electronic states (13 atoms): 15 s on 8 vCPUs (AMD EPYC).", "RPBE single point of a molecule in our DFT code, with a search for lower electronic states (13 atoms): 14 s on 8 vCPUs (AMD EPYC).", "HSE06-D3(BJ) single point of a molecule in our DFT code, with a search for lower electronic states (13 atoms): 25 s on 8 vCPUs (AMD EPYC).", "ωB97M-V single point of a molecule in our DFT code, with a search for lower electronic states (13 atoms): 55 s on 8 vCPUs (AMD EPYC).", "rev-vdW-DF2 single point in our DFT code, with a search for lower electronic states (124 atoms): 261 s on 16 vCPUs (AMD EPYC).", "RPBE single point in our DFT code, with a search for lower electronic states (124 atoms): 142 s on 16 vCPUs (AMD EPYC).", "a run of our DFT code that needed more memory, 4 runs (124 to 137 atoms): 432 to 1,515 s each on 16 vCPUs (AMD EPYC, Intel Xeon, Intel Xeon 6975P-C).", "HSE06-D3(BJ) single point in our DFT code, with a search for lower electronic states (124 atoms): 2,508 s on 32 vCPUs (Intel Xeon).", "ωB97M-V single point in our DFT code, with a search for lower electronic states (124 atoms): 3,256 s on 32 vCPUs (AMD EPYC).", "rev-vdW-DF2 single points on 2 structures in our DFT code, with a search for lower electronic states (137 atoms): 301 s on 16 vCPUs (AMD EPYC).", "RPBE single points on 2 structures in our DFT code, with a search for lower electronic states (137 atoms): 685 s on 16 vCPUs (Intel Xeon).", "HSE06-D3(BJ) single points on 2 structures in our DFT code, with a search for lower electronic states (137 atoms): 3,265 s on 32 vCPUs (Intel Xeon).", "ωB97M-V single points on 2 structures in our DFT code, with a search for lower electronic states (137 atoms): 10,786 s on 32 vCPUs (Intel Xeon).", "r²SCAN+rVV10 force constants by finite differences in our DFT code, 3 runs (124 to 137 atoms): 2,214 to 6,114 s each on 16 vCPUs (AMD EPYC, Intel Xeon).", "r²SCAN+rVV10 force constants by finite differences in our DFT code (13 atoms): 217 s on 8 vCPUs (AMD EPYC)."]}